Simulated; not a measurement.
{"formula": "ScAgGa2", "space_group": "Cmcm", "property": "relaxed structure and formation energy", "method": {"name": "r²SCAN", "program": "dft", "known_error": "On alloys and other crystals with few anions or none in our tests, it missed measured formation enthalpies by 0.05 eV per atom and volumes by 1.5% on average. Its competing phases and elements may have used any of our builds. Put on one zero, their energies agreed within 0.13 meV per atom in nine of ten, but about one magnetic run in fifty ended in another state."}, "notes": ["A learned potential took the relaxation's first steps, and DFT finished it. No distortion of lower symmetry was looked for, except any that an order of spins or orbitals brings, so the crystal may be unstable against one.", "The hull is built from a list of measured and predicted phases of these elements, in the same method. Most of those were relaxed by a learned potential and then loosely by DFT, which in a few left the potential's cell as it was.", "In our tests the cohesive energies of 22 transition metals missed by 0.4 eV per atom on average, and a compound carries its elements' errors in proportion.", "The states at the Fermi level are averaged over about 0.1 eV.", "The formation energy is relative to hcp Sc (ferromagnetic in r²SCAN, unlike the real metal; the moments lower that metal by about 40 meV per Sc atom), fcc Ag and α-Ga."], "structure": {"cell": {"a": 4.311, "b": 10.235, "c": 6.441}, "sites": [["Sc", "4c", 0, 0.0843, 0.25], ["Ag", "4c", 0, 0.7956, 0.25], ["Ga", "8f", 0, 0.3822, 0.0486]], "relaxed_in": "r²SCAN", "before_relaxation": {"source": "a guess, made by putting other elements into a known structure and scaling its cell", "space_group": "Cmcm", "cell": {"a": 4.3, "b": 10.059, "c": 6.748}, "sites": [["Sc", "4c", 0, 0.0749, 0.25], ["Ag", "4c", 0, 0.7912, 0.25], ["Ga", "8f", 0, 0.3723, 0.0499]]}}, "values": {"formation_energy_eV_per_atom": -0.408, "energy_above_hull_meV_per_atom": 60, "cohesive_energy_eV_per_atom": 3.55, "band_gap_eV": 0.0, "states_at_fermi_level_per_eV_per_atom": 0.39, "unenhanced_sommerfeld_coefficient_mJ_per_K2_per_mol_of_atoms": 0.92, "density_g_per_cm3": 6.83, "volume_Å3_per_atom": 17.76, "magnetic_order": "none", "dimensions_of_bonding": 3, "is_polar": false, "nearest_neighbours_Å": {"Ga–Ga": 2.49, "Ag–Ga": 2.65, "Sc–Ga": 2.91}, "neighbours": {"Sc": "10 Ga (4 at 2.91, 4 at 3.26 and 2 at 3.31 Å), 5 Ag (1 at 2.95, 2 at 3.05 and 2 at 3.45 Å) and 2 Sc at 3.65 Å", "Ag": "6 Ga (2 at 2.65 and 4 at 2.67 Å) and 5 Sc (1 at 2.95, 2 at 3.05 and 2 at 3.45 Å)", "Ga": "2 Ga at 2.49 and 2.59 Å, 3 Ag (1 at 2.65 and 2 at 2.67 Å) and 5 Sc (2 at 2.91, 2 at 3.26 and 1 at 3.31 Å)"}, "shortest_distances_of_other_pairs_Å": {"Ag–Ag": 3.99}, "lowest_mixture_of_other_formulas": [{"formula": "ScGa2", "space_group": "Imma", "share_of_atoms": 0.75, "formation_energy_eV_per_atom": -0.624, "structure_is_from": "the Materials Project"}, {"formula": "Ag", "share_of_atoms": 0.25}], "energy_above_that_mixture_meV_per_atom": 60}, "notes_on_the_results": {"notes": ["Another structure of this formula, one built by analogy with a form of TbAgGa₂, in space group Pnma, lies 55 meV per atom below the crystal. That structure has a formation energy of −0.463 eV per atom and 17.5 Å³ per atom, and is listed with 16 atoms in its primitive cell. On its own mesh of k-points, that structure's gap is zero in r²SCAN.", "No lower state came from starting with parallel or opposed spins."]}, "run_times": {"relaxation_and_ground_state": ["The learned potential PET-MAD, first guess at the structure, which DFT may not use (8 atoms): 13 s on 4 vCPUs (Intel Xeon).", "r²SCAN single point, 8 runs (8 atoms): from 12 s (240 k-points, light settings) to 33 s (600 k-points) on 4 vCPUs (Intel Xeon), summing to 3.0 min.", "r²SCAN single point, 4 runs (16 atoms, spin-polarised, light settings): from 14 s (120 k-points) to 31 s (160 k-points) on 16 vCPUs (Intel Xeon), summing to 90 s.", "r²SCAN relaxation (8 atoms, 300 k-points, 5 steps): 12 s on 16 vCPUs (Intel Xeon).", "r²SCAN single point with band energies (8 atoms, 288 k-points, bands at 262 k-points): 8 s on 16 vCPUs (AMD EPYC).", "Together these used 42 vCPU-minutes."]}}